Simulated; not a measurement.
{"formula": "Sr4SnN4", "space_group": "P-1", "property": "refractive index and optical absorption", "method": {"name": "r²SCAN by independent particles, moved to HSE06's gap, without excitons, local fields, phonons or spin–orbit coupling", "program": "dft", "known_error": "In our tests on 54 crystals with direct gaps over 1.2 eV, it missed the refractive index measured below the gap by 3% on average, while Abbe numbers were about a quarter too high, and absorption near the edge was often only half the measured."}, "notes": ["The onsets share the error of HSE06's gap. In our tests on 150 semiconductors to which it gave 1 to 4 eV, HSE06 missed the measured gap by 0.3 eV on average, and was up to about 1 eV too narrow in ionic ones."], "caution": "Some of these results are doubtful; see the notes after them.", "values": {"refractive_index_at_long_wavelengths": 2.39, "electronic_permittivity": 5.73, "refractive_index_at_589_nm": 2.7, "refractive_index_at_589_nm_by_polarisation": {"at 32° from b": 2.62, "at 50° from c": 2.68, "at 19° from a": 2.8}, "birefringence_at_long_wavelengths": 0.085, "birefringence_at_589_nm": 0.185, "abbe_number": null, "onset_of_direct_absorption_at_1_per_μm_eV": 1.92, "onset_above_band_gap_eV": 0.27, "onset_of_direct_absorption_at_10_per_μm_eV": 2.76, "direct_absorption_at_589_nm_per_μm": 2.1, "efficiency_of_an_ideal_solar_cell_0.5_μm_thick_by_direct_absorption_percent": 21.7}, "structure": {"cell": {"a": 6.413, "b": 6.499, "c": 9.521, "alpha": 71.56, "beta": 79.43, "gamma": 67.96}, "sites": [["Sr", "2i", 0.225, 0.4287, 0.327], ["Sr", "2i", 0.2293, 0.9573, 0.1092], ["Sr", "2i", 0.2614, 0.7726, 0.5215], ["Sr", "2i", 0.273, 0.5091, 0.932], ["Sn", "2i", 0.2843, 0.1512, 0.7439], ["N", "2i", 0.0212, 0.2983, 0.8927], ["N", "2i", 0.1005, 0.1709, 0.5759], ["N", "2i", 0.4844, 0.3678, 0.6936], ["N", "2i", 0.4924, 0.8213, 0.8638]], "relaxed_in": "r²SCAN", "starting_structure": "a calculated one from the Materials Project"}, "ground_state": {"method": "r²SCAN", "program": "dft", "energy_above_hull_meV_per_atom": 30, "magnetic_order": "none"}, "notes_on_the_results": {"notes": ["Every transition is moved up by 0.56 eV, which makes the least direct gap 1.74 eV, as in HSE06. The band gap in HSE06 is 1.65 eV, and without phonons nothing is absorbed between the two.", "The transition across r²SCAN's least direct gap, at Γ, is weak: its Kane energy 2|p|²/m is 0.76 eV, as a mean over polarisations. The first transition at that point whose mean Kane energy is 1 eV or more lies 0.37 eV higher.", "Some polarisation reaches 1 per μm at 1.77 eV, and at 2.25 eV all of them do, a spread of 0.49 eV. The first polarisation lies at 41° from c and the last at 45° from b, 85° apart.", "Up to 9 eV, the mean ε₂, smoothed, has a peak of 6.0 at 4.6 eV.", "Light of 589 nm lies above the direct gap, so the index there is the real part of a complex one, which we haven't tested and which can change fast with the wavelength. The mean index rises by 0.1123 from 656 to 486 nm, for an Abbe number of 15.2, which doesn't count, since the crystal absorbs at or near those wavelengths.", "Sunlight (AM1.5G) offers 24.0 mA/cm² above the band gap of 1.65 eV, of which a film 500 nm thick on a mirror, with no reflection at its front, absorbs 17.5 by direct transitions. With only the radiative loss of a perfect absorber with that gap, a film's efficiency would be 21.7%.", "The remaining notes are on the crystal's structure and ground state.", "At its size, the gap in r²SCAN is typically 20 to 40% too narrow, by our tests, and can be under half the real one."]}, "run_times": {"this_property": ["HSE06 single point with band energies (18 atoms, 60 k-points, bands at 6 k-points): 37 s on 32 vCPUs (AMD EPYC).", "r²SCAN single point with independent-particle optics, 2 runs (18 atoms, 60 k-points): 15 s (1 k-point for the optics, 66 empty bands) and 4.3 min (108 empty bands) on 16 vCPUs (AMD EPYC).", "Together these used 92 vCPU-minutes."]}}